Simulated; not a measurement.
{"formula": "HfMo2Ga2", "space_group": "P4/mbm", "property": "optical response and colour of a metal", "method": {"name": "r²SCAN", "program": "dft", "known_error": "In our tests on 21 metals, its reflectance near 633 nm missed the measured one by 4 percentage points in the median, but by 19 to 28 in copper, TiN and AuAl₂, and in an earlier test by 38 in VN."}, "notes": ["The spectrum is that of independent particles, without local fields or spin–orbit coupling. The free electrons' damping isn't calculated, but taken as 0.1 eV. The transitions between bands are smeared by 0.1 eV, and their lifetimes, which would smooth peaks and dips, are left out.", "A reflectance is a flat surface's at normal incidence, and the colour is that of its mirror reflection in daylight. They and ε are means over polarisations. The film is free-standing and has that mean ε, and the sunlight is AM1.5G. The sphere is far smaller than the wavelength, and a value for a range is a mean over photon energy.", "The lowest plasmon is taken as the first energy at which ε₁ rises through zero with an ε₂ under 2, or under 5 if that zero is sharp. The strongest peak of energy loss can lie far higher. Over 8 eV ε₁ often grazes zero, so the plasmon can be many eV wide, and another zero could have counted. Its energy hasn't been tested against measurement."], "structure": {"cell": {"a": 6.878, "c": 3.419}, "sites": [["Hf", "2a", 0, 0, 0], ["Mo", "4h", 0.1741, 0.6741, 0.5], ["Ga", "4g", 0.375, 0.875, 0]], "relaxed_in": "r²SCAN", "starting_structure": "a calculated one from the Alexandria database"}, "values": {"unscreened_plasma_energy_of_free_electrons_eV": 2.31, "least_unscreened_plasma_energy_over_polarisations_eV": 2.07, "polarisation_of_plasmon_and_onset": "along c", "lowest_plasmon_eV": 19.75, "interband_onset_eV": null, "reflectance_percent": {"450 nm": 50, "550 nm": 50, "633 nm": 47, "650 nm": 47}, "permittivity_at_633_nm": {"ε1": 12, "ε2": 18}, "interband_ε2": {"0.5 eV": 37, "0.75 eV": 29, "1 eV": 19, "1.25 eV": 19, "1.5 eV": 20, "2 eV": 18, "3 eV": 19, "5 eV": 11}, "colour_CIELAB": {"L*": 76, "a*": -3, "b*": -1, "C*": 3}, "sunlight_absorbed_by_an_opaque_piece_percent": 49, "daylight_through_a_10_nm_film_percent": 20, "width_of_hyperbolic_range_eV": 0.0, "absorption_of_a_small_sphere_in_water_um2_per_um3": {"400 to 700 nm": 9.5, "700 to 1350 nm": 4.3}, "mean_interband_ε2_from_800_to_2500_nm": 23}, "ground_state": {"method": "r²SCAN", "program": "dft", "energy_above_hull_meV_per_atom": 90, "magnetic_order": "none"}, "notes_on_the_results": {"notes": ["The free electrons' plasma energy is 2.31 eV (2.1 across c and 2.7 along c). The plasmon is given for light polarised along c, where the crystal conducts best. That polarisation's ε₁ first rises through zero at 1.02 eV, but with an ε₂ of 16 that is too damped to count as a plasmon. The lowest zero that is sharp, or has little loss, is the plasmon at 19.75 eV.", "Up to 8 eV, the mean ε₂ of the transitions between bands has a local peak of 24 at 2.4 eV. For light polarised along c, the ε₂ of the transitions between bands is already over 1 at 0.3 eV, the lowest energy that is looked at, so no onset is given. A clear window, in which it stays under 1 just above the plasmon, is looked for only where the plasmon lies under 5 eV.", "The absorption of a small sphere of it in water has no strong, clear peak between 0.5 and 5 eV, but rises to 48 μm² per μm³ by 5 eV. The sphere's plasmon needs ε₁ near −3.5 and a small ε₂.", "From 0.34 eV to 1.01 eV, ε₁ is negative for one polarisation and positive for another, and that is the widest of several such stretches. But to count as hyperbolic it has to be larger in size than ε₂ in both, and no such range is 0.05 eV wide. Within that stretch it comes nearest at 0.74 eV, where ε is 19 + 30i across c and −21 + 33i along c."]}, "run_times": {"this_property": ["r²SCAN single point with independent-particle optics (10 atoms, 400 k-points, 200-point k-mesh for the optics, 161 bands, k·p interpolation between the k-points): 2.5 min on 4 vCPUs (Intel Xeon)."]}}